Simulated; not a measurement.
{"formula": "CaMg5Sn2", "space_group": "Immm", "property": "optical response and colour of a metal", "method": {"name": "r²SCAN", "program": "dft", "known_error": "In our tests on 21 metals, its reflectance near 633 nm missed the measured one by 4 percentage points in the median, but by 19 to 28 in copper, TiN and AuAl₂, and in an earlier test by 38 in VN."}, "notes": ["The spectrum is that of independent particles, without local fields or spin–orbit coupling. The free electrons' damping isn't calculated, but taken as 0.1 eV. The transitions between bands are smeared by 0.1 eV, and their lifetimes, which would smooth peaks and dips, are left out.", "A reflectance is a flat surface's at normal incidence, and the colour is that of its mirror reflection in daylight. They and ε are means over polarisations. The film is free-standing and has that mean ε, and the sunlight is AM1.5G. The sphere is far smaller than the wavelength, and a value for a range is a mean over photon energy.", "The lowest plasmon is taken as the first energy at which ε₁ rises through zero with an ε₂ under 2, or under 5 if that zero is sharp. The strongest peak of energy loss can lie far higher. Over 8 eV ε₁ often grazes zero, so the plasmon can be many eV wide, and another zero could have counted. Its energy hasn't been tested against measurement."], "values": {"unscreened_plasma_energy_of_free_electrons_eV": 2.96, "least_unscreened_plasma_energy_over_polarisations_eV": 2.66, "polarisation_of_plasmon_and_onset": "along c", "lowest_plasmon_eV": 11.87, "interband_onset_eV": null, "reflectance_percent": {"450 nm": 64, "550 nm": 61, "633 nm": 59, "650 nm": 60}, "permittivity_at_633_nm": {"ε1": 4.9, "ε2": 30}, "interband_ε2": {"0.5 eV": 21, "0.75 eV": 25, "1 eV": 22, "1.25 eV": 18, "1.5 eV": 24, "2 eV": 30, "3 eV": 17, "5 eV": 3.0}, "colour_CIELAB": {"L*": 82, "a*": 0, "b*": -3, "C*": 3}, "sunlight_absorbed_by_an_opaque_piece_percent": 43, "daylight_through_a_10_nm_film_percent": 14, "width_of_hyperbolic_range_eV": 0.0, "absorption_of_a_small_sphere_in_water_um2_per_um3": {"400 to 700 nm": 10, "700 to 1350 nm": 3.4}, "mean_interband_ε2_from_800_to_2500_nm": 22}, "structure": {"cell": {"a": 4.454, "b": 8.533, "c": 10.792}, "sites": [["Ca", "2a", 0, 0, 0], ["Mg", "2d", 0.5, 0, 0.5], ["Mg", "8l", 0, 0.1808, 0.3546], ["Sn", "4j", 0.5, 0, 0.23]], "relaxed_in": "r²SCAN", "starting_structure": "a calculated one from the Alexandria database"}, "ground_state": {"method": "r²SCAN", "program": "dft", "energy_above_hull_meV_per_atom": 84, "magnetic_order": "none"}, "notes_on_the_results": {"notes": ["The free electrons' plasma energy is 2.96 eV (2.7 along a, 2.9 along b and 3.3 along c). The plasmon is given for light polarised along c, where the crystal conducts best. That polarisation's ε₁ first rises through zero at 0.55 eV, but with an ε₂ of 31 that is too damped to count as a plasmon. The lowest zero that is sharp, or has little loss, is the plasmon at 11.87 eV.", "Up to 8 eV, the mean ε₂ of the transitions between bands has a local peak of 37 at 1.7 eV. For light polarised along c, the ε₂ of the transitions between bands is already over 1 at 0.3 eV, the lowest energy that is looked at, so no onset is given. A clear window, in which it stays under 1 just above the plasmon, is looked for only where the plasmon lies under 5 eV.", "At 633 nm, by axis, ε is 17 + 38i along a, 0.18 + 21i along b and −2.9 + 30i along c. Depending on the polarisation, it reflects 60% along a, 55% along b and 62% along c, a contrast of 7 points.", "The absorption of a small sphere of it in water has no strong, clear peak between 0.5 and 5 eV, but rises to 137 μm² per μm³ by 5 eV. The sphere's plasmon needs ε₁ near −3.5 and a small ε₂.", "From 1.72 eV to 2.18 eV, ε₁ is negative for one polarisation and positive for another, and that is the widest of several such stretches. But to count as hyperbolic it has to be larger in size than ε₂ in both, and no such range is 0.05 eV wide. Within that stretch it comes nearest at 1.84 eV, where ε is 24 + 29i along a, −8.9 + 29i along b and −0.32 + 37i along c."]}, "run_times": {"this_property": ["r²SCAN single point with independent-particle optics (8 atoms, 288 k-points, 72-point k-mesh for the optics, 107 bands, k·p interpolation between the k-points): 59 s on 4 vCPUs (AMD EPYC)."]}}